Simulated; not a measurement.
{"formula": "Mn5Co", "space_group": "Cmmm", "property": "orbital make-up of the electronic states", "method": {"name": "r²SCAN, with Löwdin's projections of the states", "program": "our DFT code", "known_error": "In our tests on 61 crystals, our DFT code and VASP agreed within 0.05 eV on a centre and 1 point on a share nine times in ten, but another choice of orbitals often changes a share by 10 to 60% of itself, and typically moves a centre by 0.1 eV, or by 0.3 for an early metal's d and 0.7 for a metal's p."}, "notes": ["Our DFT code projects the states on free atoms' orbitals, made orthogonal by Löwdin's method, and our own script averages over energy, so counts and shares are approximate.", "A shell's centre is the mean energy of the middle 80% of its filled states, over all its element's atoms, and its marks are the means around their 10% and 90% points. Its count includes its share of the bonds, so a formally empty shell has one too.", "Energies are from the Fermi level, and states are counted down to −12 eV. A shell may have gaps between its marks, so its centre is a mean and needn't be a level. Weight in a distant band can pull a mark far out, and the centre too.", "Densities of states are of both spins, and are converged to about 5%, except beside narrow peaks and in dips. Those at the Fermi level are averaged over about 0.1 eV, so beside a steep edge they take in its tail.", "The rest of the states lies in shells that aren't named, such as most elements' outer s, or in no orbital, as between the atoms. Most metals' empty p shells aren't projected on, so their neighbours' counts and shares take in part of that weight.", "The remaining notes are on the crystal's structure and ground state.", "r²SCAN puts the magnetic metals Cr, Fe and Co too low in energy beside many of their compounds, so one that has been made can seem unstable, most of all where that element is among its competing phases.", "r²SCAN can give a metal moments that are too large, or that the real one lacks, and can choose the wrong order.", "r²SCAN's large moments on Mn made several metals' volumes over 5% too large in our tests."], "structure": {"cell": {"a": 4.245, "b": 9.044, "c": 4.243}, "sites": [["Mn", "2a", 0, 0, 0], ["Mn", "4i", 0, 0.3375, 0], ["Mn", "4j", 0, 0.1667, 0.5], ["Co", "2c", 0.5, 0, 0.5]], "relaxed_in": "r²SCAN", "starting_structure": "a calculated one from the Alexandria database"}, "values": {"filled_shells": {"Mn 3d": {"electrons_per_atom": 5.6, "centre_eV": -3.37, "lower_mark_eV": -4.7, "upper_mark_eV": -1.3}, "Co 3d": {"electrons_per_atom": 7.8, "centre_eV": -2.3, "lower_mark_eV": -4.3, "upper_mark_eV": -1.3}}, "states_at_the_fermi_level_per_eV_per_atom": 0.66, "mean_states_per_eV_per_atom_in_ranges_from_the_fermi_level": {"−1.5 to 0 eV": 0.75, "−0.3 to 0 eV": 0.66, "0 to 0.3 eV": 0.75, "0 to 1.5 eV": 1.09}, "shares_at_the_fermi_level_percent": {"Mn 3d": 69, "Co 3d": 7, "the rest": 24}, "states_at_the_fermi_level_per_eV_per_atom_of_its_element": {"Mn 3d": 0.55, "Co 3d": 0.29}}, "ground_state": {"method": "r²SCAN", "program": "our DFT code", "energy_above_hull_meV_per_atom": 52, "magnetic_order": "antiferromagnetic"}, "notes_on_the_results": {"notes": ["Within 1.5 eV of the Fermi level the density of states, per eV and atom and averaged over about 0.1 eV, is highest (1.92) at −1.45 eV. It stays above half of that from −1.98 to −1.23 eV, which reaches beyond those 1.5 eV. Within 1.5 eV of the Fermi level it is lowest (0.42) at −0.90 eV.", "The remaining notes are on the crystal's structure and ground state.", "The crystal's relaxation began in space group P-62m with 6 atoms in the primitive cell, and didn't keep that symmetry."]}, "run_times": {"this_property": ["Our DFT code, r²SCAN single point with density of states (12 atoms, 324 k-points, 2,048-point k-mesh for the density of states, spin-polarised): 45 s on 16 vCPUs (AMD EPYC)."]}}